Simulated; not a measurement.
{"formula": "KHCO3", "space_group": "P2_1/c", "property": "spin–orbit splittings at the band edges", "method": {"name": "r²SCAN with spin–orbit coupling", "program": "dft", "known_error": "In our tests on 11 semiconductors with no atom heavier than tellurium, r²SCAN's split-off energies were typically 5% under the measured ones (in Carrier and Wei, arXiv:cond-mat/0403409), while its gaps are usually too narrow, and its spin splittings have had only one test against measurement (Sakano et al., arXiv:1205.3005)."}, "notes": ["The bands, and so the gap, were made self-consistent with spin–orbit coupling, with no atom moved.", "The crystal has an inversion, which with time reversal keeps every level twofold, so no band's spins are split.", "The remaining notes are on the crystal's structure and ground state.", "The gap in r²SCAN+rVV10 is typically 20 to 30% too narrow, by our tests."], "structure": {"cell": {"a": 3.62, "b": 5.572, "c": 14.984, "beta": 105.48}, "sites": [["K", "4e", 0.0364, 0.0363, 0.166], ["H", "4e", 0.4818, 0.6948, 0.014], ["C", "4e", 0.3761, 0.5266, 0.1182], ["O", "4e", 0.2816, 0.5473, 0.1923], ["O", "4e", 0.4213, 0.7328, 0.0748], ["O", "4e", 0.4321, 0.1703, 0.5816]], "relaxed_in": "r²SCAN+rVV10", "starting_structure": "a measured one, of the deuterated compound, from the Crystallography Open Database"}, "values": {"r²SCAN_gap_without_the_coupling_eV": 5.97, "r²SCAN_gap_with_the_coupling_eV": 5.97, "valence_top_at": "Γ", "conduction_bottom_at": "Γ", "valence_spin_splitting_meV": 0, "valence_spin_splitting_coefficient_α_eV_Å": 0, "conduction_spin_splitting_meV": 0, "conduction_spin_splitting_coefficient_α_eV_Å": 0}, "ground_state": {"method": "r²SCAN+rVV10", "program": "dft", "energy_above_hull_meV_per_atom": 0, "magnetic_order": "none"}, "notes_on_the_results": {"notes": ["Without the coupling, neither edge is a threefold level that lies clear of the other bands, so no split-off energy is given.", "The remaining notes are on the crystal's structure and ground state.", "Its volume ends 5% smaller than in the measured structure from which it began. The calculation leaves out thermal and zero-point expansion."]}, "run_times": {"this_property": ["r²SCAN single point (24 atoms, 30 k-points): 8 s on 4 vCPUs (AMD EPYC).", "r²SCAN single point (24 atoms, 140 k-points): 10 s on 16 vCPUs (AMD EPYC).", "r²SCAN single point with band energies (24 atoms, 30 k-points, bands at 70 k-points): 9 s on 16 vCPUs (AMD EPYC).", "r²SCAN single point with band energies (24 atoms, 30 k-points, bands at 5 k-points): 8 s on 4 vCPUs (AMD EPYC).", "r²SCAN+SOC single point with band energies (24 atoms, 30 k-points, with a search for the band edges over many further k-points): 18 s on 16 vCPUs (AMD EPYC).", "Together these used 11 vCPU-minutes."]}}